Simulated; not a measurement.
{"formula": "Cs5Bi2At", "space_group": "I4/mcm", "property": "orbital make-up of the electronic states", "method": {"name": "r²SCAN+rVV10, with Löwdin's projections of the states", "program": "our DFT code", "known_error": "In our tests on 61 crystals, our DFT code and VASP agreed within 0.05 eV on a centre and 1 point on a share nine times in ten, but another choice of orbitals often changes a share by 10 to 60% of itself, and typically moves a centre by 0.1 eV, or by 0.3 for an early metal's d and 0.7 for a metal's p."}, "notes": ["Our DFT code projects the states on free atoms' orbitals, made orthogonal by Löwdin's method, and our own script averages over energy, so counts and shares are approximate.", "A shell's centre is the mean energy of the middle 80% of its filled states, over all its element's atoms, and its marks are the means around their 10% and 90% points. Its count includes its share of the bonds, so a formally empty shell has one too.", "Energies are from the valence-band top, and states are counted down to −17 eV. A shell may have gaps between its marks, so its centre is a mean and needn't be a level. Weight in a distant band can pull a mark far out, and the centre too.", "The shares of the highest filled and the lowest empty state are means over any states that are degenerate with them. Those within 0.3 eV can differ, since a flatter band nearby can outweigh that state.", "The empty d shell of Cs isn't projected on, so the other atoms' shares take in part of that weight.", "These states are calculated without spin–orbit coupling, which would split At 6p, Bi 6p and Cs 5p, and could mix or swap the make-up of the band edges.", "The remaining notes are on the crystal's structure and ground state.", "Nearly all the compounds of At from which the hull is built are copies of like elements' compounds, so a missing competing phase is likelier than usual.", "Spin–orbit coupling, left out unless a result names it, is strong in At. In our r²SCAN tests it raised four astatides' formation energies by 0.2 eV per At atom, lowered KAtF₄'s by as much, and narrowed the astatides' gaps by up to 0.9 eV.", "The ground state's two gaps alone don't show whether spin–orbit coupling has inverted the bands.", "Without spin–orbit coupling, the gap in r²SCAN+rVV10 of a compound of Pb, Bi or Po can be far wider than the real one, as it is in PbTe and Bi₂Te₃.", "With spin–orbit coupling a gap in r²SCAN+rVV10 is usually too narrow, unless the bands are inverted, so it needn't be nearer the real one than the gap without."], "caution": "Some of these results are doubtful; see the notes after them.", "values": {"filled_shells": {"Cs 5p": {"electrons_per_atom": 6.0, "centre_eV": -10.16, "lower_mark_eV": -10.5, "upper_mark_eV": -9.8}, "Bi 6s": {"electrons_per_atom": 1.8, "centre_eV": -9.65, "lower_mark_eV": -11.1, "upper_mark_eV": -8.9}, "Bi 6p": {"electrons_per_atom": 4.3, "centre_eV": -0.94, "lower_mark_eV": -2.5, "upper_mark_eV": -0.2}, "At 6p": {"electrons_per_atom": 5.7, "centre_eV": -3.81, "lower_mark_eV": -3.9, "upper_mark_eV": -3.7}}, "shares_within_0.3_eV_of_the_valence_band_top_percent": {"Bi 6p": 85, "the rest": 14}, "shares_within_0.3_eV_of_the_conduction_band_bottom_percent": {"Bi 6p": 23, "Bi 6s": 8, "At 6p": 1, "the rest": 68}, "shares_of_the_highest_filled_state_percent": {"Bi 6p": 92, "the rest": 8}, "shares_of_the_lowest_empty_state_percent": {"Bi 6p": 17, "Bi 6s": 9, "At 6p": 1, "the rest": 73}}, "structure": {"cell": {"a": 10.227, "c": 16.106}, "sites": [["Cs", "4c", 0, 0, 0], ["Cs", "16l", 0.1766, 0.6766, 0.1463], ["Bi", "8h", 0.3916, 0.8916, 0], ["At", "4a", 0, 0, 0.25]], "relaxed_in": "r²SCAN+rVV10", "starting_structure": "a guess, made by putting other elements into another crystal's structure, with its cell estimated from like compounds, by learned potentials and a fit to DFT's volumes"}, "ground_state": {"method": "r²SCAN+rVV10", "program": "our DFT code", "energy_above_hull_meV_per_atom": 23, "magnetic_order": "none"}, "notes_on_the_results": {"notes": ["The highest energy at which Cs 5p holds most of the states is −9.34 eV, and the next band begins 0.35 eV above that.", "The rest of the states lies in shells that aren't named, such as most elements' outer s, or in no orbital, as between the atoms. At the conduction-band bottom it is so large that the named shells are a poor description. Most metals' empty p shells aren't projected on, so their neighbours' counts and shares take in part of that weight."]}, "run_times": {"this_property": ["Our DFT code, r²SCAN+rVV10 single point with density of states (16 atoms, 4×4×4 k-mesh, 7×7×7 k-mesh for the density of states): 79 s on 16 vCPUs (Intel Xeon)."]}}